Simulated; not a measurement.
{"formula": "AgGaSnSe4", "space_group": "I-4", "property": "band gap under pressure", "method": {"name": "r²SCAN+rVV10, from cells of slightly less and more volume with the shape and atoms relaxed, at 0 K", "program": "dft", "known_error": "In our tests of r²SCAN on nine mostly stiff crystals without moments, the gap's dE/d ln V was on average 1.0 eV from the measured one and its dE/dP 7 meV per GPa, though a soft crystal's error per GPa can be many times that."}, "notes": ["The slopes leave out spin–orbit coupling, which can change them.", "The remaining notes are on the crystal's structure and ground state.", "r²SCAN+rVV10 puts Cu's and Ag's filled d levels too high, so such a compound's gap is typically 0.6 to 1.1 eV too narrow, and can close."], "caution": "Some of these results are doubtful; see the notes after them.", "structure": {"cell": {"a": 5.878, "c": 10.817}, "sites": [["Ag", "2a", 0, 0, 0], ["Ga", "2c", 0, 0.5, 0.25], ["Sn", "2b", 0, 0, 0.5], ["Se", "8g", 0.2379, 0.2498, 0.6432]], "relaxed_in": "r²SCAN+rVV10", "starting_structure": "a calculated one from the Materials Project"}, "values": {"gap_slope_with_pressure_meV_per_GPa": -4.3, "gap_slope_with_log_volume_eV": 0.15, "least_direct_gap_slope_with_log_volume_eV": 0.15, "hydrostatic_bulk_modulus_GPa": 34.3}, "ground_state": {"method": "r²SCAN+rVV10", "program": "dft", "energy_above_hull_meV_per_atom": 11, "band_gap_eV": 1.31, "band_gap_with_spin_orbit_eV": 1.21, "magnetic_order": "none"}, "notes_on_the_results": {"notes": ["With 2% less and more volume (steps of 0.02 in ln V), and the shape and atoms relaxed, the pressure changes by +0.72 and −0.65 GPa, which is a bulk modulus of 34.3 GPa. Each 1% of volume changes a by 0.45% and c by 0.09%.", "The r²SCAN+rVV10 gap changes by −4 meV when squeezed and by +2 meV when stretched, so dE/d ln V is 0.15 eV and dE/dP is −4.3 meV per GPa.", "The gap stays direct, so the least direct gap has nearly the same slope.", "A slope of under 1 eV in the volume is within the method's error, so even its sign is unsure."]}, "run_times": {"this_property": ["r²SCAN+rVV10 relaxation in a fixed cell, 5 runs (7 atoms, 200 k-points): from 6 s (1 step) to 16 s (3 steps) on 16 vCPUs (AMD EPYC), summing to 53 s.", "r²SCAN+rVV10 single point with band energies, 3 runs (7 atoms, 4×4×4 k-mesh, bands at 44 k-points): 18 to 20 s each on 4 vCPUs (AMD EPYC), summing to 57 s.", "Together these used 18 vCPU-minutes."]}}